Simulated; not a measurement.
{"formula": "ScIn2VO6", "space_group": "R3", "property": "effective masses", "method": {"name": "r²SCAN+U without spin–orbit coupling or phonons, as the bare bands' conductivity masses, averaged over each edge's carriers at 300 K", "program": "The DFT code and BoltzTraP2 26.3.1"}, "notes": ["A carrier's mass is the harmonic mean over directions.", "The distance to the next band is the least at one k-point, among the states within 0.1 eV of the edge.", "The masses are averaged over magnetic domains.", "Spin–orbit coupling on its heavy atoms can change the masses markedly.", "The moments are held in their order, which a real crystal may have lost at 300 K. Another order, even of nearly the same energy, can halve or double a heavy mass.", "These masses can depend strongly on the U, and with the same U two codes differed by a quarter in one of our tests. Real carriers in such a crystal may hop as small polarons, which are left out.", "The remaining notes are on the crystal's structure and ground state.", "In our tests on oxides, the gap in r²SCAN with a U missed measured ones by 0.5 eV on average, and was about as often too wide as too narrow.", "r²SCAN+U can choose the wrong magnetic order, or give one to a crystal that really has none."], "caution": "Some of these results are doubtful; see the notes after them.", "structure": {"cell": {"a": 5.355, "c": 14.255}, "sites": [["Sc", "3a", 0, 0, 0], ["In", "3a", 0, 0, 0.2131], ["In", "3a", 0, 0, 0.7173], ["V", "3a", 0, 0, 0.5044], ["O", "9b", 0.015, 0.3774, 0.7698], ["O", "9b", 0.0203, 0.7165, 0.6004]], "relaxed_in": "r²SCAN+U (U = 1 eV on V)", "starting_structure": "a calculated one from the Alexandria database"}, "values": {"electron_mass_mₑ": 0.52, "electron_masses_by_direction_mₑ": {"in the ab plane": 0.47, "along c": 0.68}, "electron_density_of_states_mass_mₑ": 0.49, "effective_density_of_conduction_states_at_300_K_per_cm3": 8.6e+18, "distance_to_the_next_conduction_band_of_its_spin_eV": 0.27, "hole_mass_mₑ": 7.4, "hole_masses_by_direction_mₑ": {"in the ab plane": 6.7, "along c": 9.4}, "hole_density_of_states_mass_mₑ": 8.6, "effective_density_of_valence_states_at_300_K_per_cm3": 6.4e+20, "distance_to_the_next_valence_band_of_its_spin_eV": 0.03}, "ground_state": {"method": "r²SCAN+U", "program": "dft", "energy_above_hull_meV_per_atom": 54, "magnetic_order": "antiferromagnetic"}, "notes_on_the_results": {"notes": ["The gap of these bands, 1.41 eV, is well under HSE06's, 2.53, but HSE06 can overstate the gaps of such compounds, so either may be the nearer.", "The magnetic cell is twice as large as the crystal's primitive cell. That folds the bands, so the next band can be the same one, brought from another wavevector."], "on_the_method": {"known_error": "We have no test on magnets or on bands as narrow as its holes', whose masses depend strongly on the functional and the U, and whose real carriers often hop as small polarons."}}, "run_times": {"this_property": ["r²SCAN+U single point with band energies, 5 runs (20 atoms, 200 k-points, spin-polarised): from 51 s (bands at 122 k-points) to 1.8 min (bands at 320 k-points) on 16 vCPUs (AMD EPYC), summing to 7.0 min.", "BoltzTraP2, band interpolation and Boltzmann transport (20 atoms, 8 bands, 519 irreducible k-points): 14 s on 4 vCPUs (AMD EPYC).", "Together these used 1.9 vCPU-hours."]}}